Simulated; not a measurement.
{"step": "MoO((CH3)3CN)* → MoO* + (CH3)3CN*", "face": "Mo(321)", "about": "Part of a network of reactions for the thermal atomic layer deposition of Mo on itself. The slab was cut from the crystal at rev-vdW-DF2's lattice (a = 3.149 Å), and is 8.2 Å thick, with its lowest 45% of atoms held. It has narrow (110) terraces, between close-packed steps. In rev-vdW-DF2's tests of this slab with Cl, CO and an adatom, a finer k-mesh than the energies' moved an energy of adsorption by up to 0.02 eV (0.9%), a wider cell (where the site was the same) by 0.010 eV (0.5%), and more held layers by 0.007 eV (0.4%), where the percentages are of those energies' mean size.", "method": "Plane-wave PAW DFT in our DFT code. rev-vdW-DF2 made the structures and vibrations, from starts that learned potentials proposed, and r²SCAN+rVV10, optB88-vdW and RPBE are single points on those structures. optB88-vdW is close kin to rev-vdW-DF2, so their agreement shows little, and RPBE has no dispersion, so it binds large fragments too weakly. A star marks what is adsorbed. Each fragment is alone in its cell on a clean face, where a film that grows is crowded and rough. Energies are electronic, with no zero-point energy unless they say so. The slab is Mo66, with its lowest 30 atoms held, in a cell of 1.11 nm² by 27.5 Å, with a dipole correction. Its k-mesh is 2×2 shifted for structures and 3×3 for energies, which are extrapolated from a Gaussian smearing of 0.2 eV. Each energy had a search for lower electronic states. rev-vdW-DF2's also tested for a magnet, and the other methods have spin only where it found one. Wavenumbers are with the slab held still, so by the reduced mass the stretch of a bond to one of its atoms is too low, by up to about half where that atom is much the lighter. Reactants and products are each at their lowest found, and apart, from runs that aren't among those timed here. Atoms count as bonded within 1.22 times the sum of their covalent radii plus 0.1 Å, and hollows of different stacking aren't told apart.", "search": "The learned potential PET-MAD began 18 scans and 40 guesses with the bonds half made, and refined the lowest, which it also tried at 24 other places. Another learned potential climbed from 32 copies of the lowest tops. DFT tried 2 of the lowest paths, and a lower one may exist. Moves between sites and conformers are taken to be faster than the step. One calculator jumped between all these structures, which is the likely cause of any warning on its trajectory's energy.", "known_errors": ["Against 15 barriers of small molecules on Ru, Rh, Ir and NiAl, derived from measurements (three are those of functionals that match molecular beams, one of them RPBE), the mean absolute error was 0.41 eV (46% of the mean size) in rev-vdW-DF2, 0.50 (55%) in r²SCAN+rVV10, 0.35 (39%) in optB88-vdW and 0.16 (18%) in RPBE. On average rev-vdW-DF2 put the 7 from the gas 0.56 eV (77%) too low, the 5 splittings on the surface 0.29 eV (31%) too low and the 3 recombinations 0.28 eV (22%) too high. In rev-vdW-DF2, 29 differences between them of over 0.2 eV (0.87 on average) were 58% off, and 86% had the right sign. So rev-vdW-DF2 missed our pass mark (0.2 eV and 25%, with differences under 50% off and 85% right in sign). RPBE met it. Trends between faces are barely tested. No measured case had a halogen, a precursor or a large ligand, or was on Mo or a silicide.", "In all 26 whole reactions that were checked against tabulated enthalpies (of metal halides, carbonyls and RuO₄), all four methods put the way from the gaseous precursor to the film too far uphill, by a mean 1.6 to 1.9 eV a molecule (47% to 57% of the mean size). Their spread doesn't show this error, and how it's shared among the steps is unknown.", "A random 162 steps were searched again on PET-MAD alone, about three times as hard and from another seed. In rev-vdW-DF2 its top was over 0.1 eV lower (about 14% of a typical barrier) in 24, and that much higher in 11. Only 10 of the lower ones were converged saddles that lead to the products, and those were at most 0.5 eV lower.", "As a test of the program alone, VASP made r²SCAN+rVV10 single points on the same structures for 1099 steps of smaller fragments without spin. Its barriers differed from our DFT code's by a mean 0.004 eV (0.6% of their mean size), and by at most 0.03."], "outcome": "The top is a saddle that was converged on DFT's forces, with a negative curvature along its mode. DFT relaxations from its two sides gave the structures before and after it. Those could stop at 0.05 eV/Å, so either may be a shelf and no true minimum.", "top_above_the_reactants_eV": {"rev-vdW-DF2": 0.79, "r²SCAN+rVV10": 0.85, "optB88-vdW": 0.74, "RPBE": 0.64, "range": "0.21 eV, 28% of their mean size (0.11 eV without RPBE)"}, "reaction_energy_eV": {"rev-vdW-DF2": 0.03, "r²SCAN+rVV10": 0.04, "optB88-vdW": 0.0, "RPBE": -0.21, "range": "0.25 eV, of values near zero (0.04 eV without RPBE)", "signs": "differ, but only by RPBE's"}, "rates": {"about": "By transition-state theory, at kT/h over the highest in free energy of the top and the two sides, with no tunnelling, diffusion or count of equivalent paths. Where two fragments meet, a constant is per site, and is to be multiplied by both coverages. The adsorbate's atoms vibrate harmonically on a rigid slab, with imaginary modes and those under 50 cm⁻¹ raised to that, which understates the entropy of what is loosely bound.", "°C": [200, 300, 400], "forward": {"rev-vdW-DF2_zero_point_change_to_the_top_eV": -0.02, "rev-vdW-DF2_prefactor_over_the_top_at_300_°C_per_s": "9.3e+12", "log10_rate_constant_per_s": {"rev-vdW-DF2": [4.8, 6.2, 7.3], "r²SCAN+rVV10": [4.1, 5.7, 6.8], "optB88-vdW": [5.3, 6.7, 7.6], "RPBE": [6.3, 7.5, 8.3], "range": [2.2, 1.8, 1.5], "range_without_RPBE": [1.2, 1.0, 0.8]}}, "backward": {"rev-vdW-DF2_zero_point_change_to_the_top_eV": -0.03, "rev-vdW-DF2_prefactor_over_the_top_at_300_°C_per_s": "3.6e+12", "log10_rate_constant_per_s": {"rev-vdW-DF2": [4.9, 6.2, 7.2], "r²SCAN+rVV10": [4.3, 5.7, 6.8], "optB88-vdW": [5.1, 6.4, 7.3], "RPBE": [3.8, 5.4, 6.5], "range": [1.3, 1.0, 0.8], "range_without_RPBE": [0.8, 0.7, 0.5]}}}, "in_rev-vdW-DF2": {"apart": {"MoO((CH3)3CN)*": "Mo to 6 Mo; N to 3 Mo; O to 2 Mo", "MoO*": "Mo to 6 Mo; O to 2 Mo", "(CH3)3CN*": "N to 3 Mo"}, "along_the_path": {"before": {"eV_against_the_top_on_the_structures_mesh": -0.77, "parting_Mo1–N15_Å": 2.04, "bonded": "Mo to 6 Mo; N to 2 Mo; O to 2 Mo"}, "top": {"eV_against_the_top_on_the_structures_mesh": 0.0, "parting_Mo1–N15_Å": 2.66, "bonded": "Mo to 6 Mo; N to 2 Mo; O to 2 Mo"}, "after": {"eV_against_the_top_on_the_structures_mesh": -0.64, "parting_Mo1–N15_Å": 3.65, "bonded": "Mo to 6 Mo; N to 3 Mo; O to 2 Mo"}}, "at_the_top": {"bonds_to_the_slab_Å": {"Mo1–Mo(s)": [2.49, 2.53, 2.86, 2.88, 3.04, 3.12], "N15–Mo(s)": [2.06, 2.08], "O16–Mo(s)": [2.03, 2.08]}, "own_bonds_Å": {"C2–C6": 1.54, "C6–C7": 1.53, "C6–C11": 1.54, "C6–N15": 1.48, "Mo1–O16": 2.04}, "bader_charge_e": -1.56, "bader_charges_e": {"Mo1": 0.46, "C2": 0.02, "C6": 0.36, "C7": 0.01, "C11": 0.01, "N15": -1.2, "O16": -1.11}, "work_function_eV": {"clean": 4.45, "with_it": 3.87}, "d_band_centre_of_the_bonded_atoms_when_clean_eV": -0.19, "largest_move_of_a_slab_atom_Å": 0.21, "wavenumbers_cm-1": "152i 51 62 75 109 126 191 209 219 242 280 319 326 344 362 388 451 487 489 529 761 881 888 911 933 991 998 1140 1177 1194 1329 1340 1365 1386 1396 1412 1421 1432 1439 2781 2875 2880 2940 2951 2970 2992 2998 3014", "structure_Å": "Mo1 0.00 0.00 0.77; C2 1.45 1.53 3.47; H3 1.62 1.33 4.54; H4 0.46 1.11 3.20; H5 1.40 2.62 3.31; C6 2.56 0.91 2.61; C7 2.59 -0.61 2.81; H8 1.63 -1.09 2.51; H9 2.76 -0.86 3.87; H10 3.38 -1.08 2.21; C11 3.91 1.50 3.03; H12 4.74 1.02 2.45; H13 4.13 1.29 4.09; H14 3.95 2.59 2.86; N15 2.31 1.26 1.19; O16 -1.51 -1.19 1.44; Mo(s) 1.04 -1.85 -1.41; Mo(s) -0.99 0.06 -1.51; Mo(s) -0.11 2.44 -0.72; Mo(s) 2.00 0.51 -0.70; Mo(s) -2.97 -0.71 0.13; Mo(s) -0.93 -2.64 0.08; Mo(s) 2.75 2.95 0.08"}}, "run_times": ["a search for a fragment's poses with the learned potential PET-MAD (82 atoms): 692 s on 16 vCPUs (AMD EPYC).", "a search for a step's saddles with the learned potential PET-MAD (82 atoms): 1,045 s on 16 vCPUs (Intel Xeon).", "rev-vdW-DF2 search for a saddle and its ends in our DFT code, with the learned potential PET-MAD choosing the steps (82 atoms): 1,062 s on 16 vCPUs (Intel Xeon).", "rev-vdW-DF2 relaxation of a slab in our DFT code (66 atoms): 29 s on 16 vCPUs (AMD EPYC).", "rev-vdW-DF2 single point on a slab in our DFT code, with a search for lower electronic states, 3 runs (66 to 82 atoms): 27 to 445 s each on 16 vCPUs (AMD EPYC).", "r²SCAN+rVV10 single point on a slab in our DFT code, with a search for lower electronic states, 2 runs (66 to 82 atoms): 174 to 185 s each on 16 vCPUs (AMD EPYC).", "optB88-vdW single point on a slab in our DFT code, with a search for lower electronic states, 2 runs (66 to 82 atoms): 40 to 56 s each on 16 vCPUs (AMD EPYC).", "RPBE single point on a slab in our DFT code, with a search for lower electronic states, 2 runs (66 to 82 atoms): 35 to 144 s each on 16 vCPUs (AMD EPYC, Intel Xeon).", "searches for saddles and their ends with a learned potential, and not DFT (82 atoms): 25 s on one shared H100.", "rev-vdW-DF2 force constants of an adsorbate by finite differences in our DFT code, 3 runs (82 atoms): 651 to 771 s each on 16 vCPUs (AMD EPYC, Intel Xeon)."]}